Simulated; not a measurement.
{"formula": "La2CuGe3", "space_group": "Fmmm", "property": "orbital make-up of the electronic states", "method": {"name": "r²SCAN, with Löwdin's projections of the states", "program": "our DFT code", "known_error": "In our tests on 61 crystals, our DFT code and VASP agreed within 0.05 eV on a centre and 1 point on a share nine times in ten, but another choice of orbitals often changes a share by 10 to 60% of itself, and typically moves a centre by 0.1 eV, or by 0.3 for an early metal's d and 0.7 for a metal's p."}, "notes": ["Our DFT code projects the states on free atoms' orbitals, made orthogonal by Löwdin's method, and our own script averages over energy, so counts and shares are approximate.", "A shell's centre is the mean energy of the middle 80% of its filled states, over all its element's atoms, and its marks are the means around their 10% and 90% points. Its count includes its share of the bonds, so a formally empty shell has one too.", "Energies are from the Fermi level, and states are counted down to −12 eV, or −17 for La 5d, Ge 4s and Ge 4p. A shell may have gaps between its marks, so its centre is a mean and needn't be a level. Weight in a distant band can pull a mark far out, and the centre too.", "Densities of states are of both spins, and are converged to about 5%, except beside narrow peaks and in dips. Those at the Fermi level are averaged over about 0.1 eV, so beside a steep edge they take in its tail.", "The rest of the states lies in shells that aren't named, such as most elements' outer s, or in no orbital, as between the atoms. Most metals' empty p shells aren't projected on, so their neighbours' counts and shares take in part of that weight.", "The d shell of La is wide enough to take in part of the neighbours' states, so its weight in the filled states and at the Fermi level can be too high.", "The f shell of La is empty in the free atom, so its count is mixed in from other states, and its weight in the filled states and at the Fermi level depends much on the projection."], "structure": {"cell": {"a": 8.42, "b": 8.845, "c": 14.564}, "sites": [["La", "8f", 0.25, 0.25, 0.25], ["La", "8h", 0, 0.2424, 0], ["Cu", "8i", 0, 0, 0.3335], ["Ge", "8i", 0, 0, 0.1713], ["Ge", "16n", 0.2398, 0, 0.4145]], "relaxed_in": "r²SCAN", "starting_structure": "a calculated one from the Alexandria database"}, "values": {"filled_shells": {"La 5d": {"electrons_per_atom": 2.2, "centre_eV": -2.25, "lower_mark_eV": -7.7, "upper_mark_eV": -0.3}, "La 4f": {"electrons_per_atom": 0.1, "centre_eV": -1.98, "lower_mark_eV": -5.7, "upper_mark_eV": -0.3}, "Cu 3d": {"electrons_per_atom": 9.7, "centre_eV": -3.62, "lower_mark_eV": -4.3, "upper_mark_eV": -2.6}, "Ge 4s": {"electrons_per_atom": 1.3, "centre_eV": -9.06, "lower_mark_eV": -10.9, "upper_mark_eV": -4.9}, "Ge 4p": {"electrons_per_atom": 2.9, "centre_eV": -3.02, "lower_mark_eV": -6.7, "upper_mark_eV": -1.1}}, "states_at_the_fermi_level_per_eV_per_atom": 0.32, "mean_states_per_eV_per_atom_in_ranges_from_the_fermi_level": {"−1.5 to 0 eV": 0.45, "−0.3 to 0 eV": 0.35, "0 to 0.3 eV": 0.33, "0 to 1.5 eV": 0.55}, "shares_at_the_fermi_level_percent": {"La 5d": 65, "Ge 4p": 16, "La 4f": 6, "Cu 3d": 4, "Ge 4s": 2, "the rest": 7}, "states_at_the_fermi_level_per_eV_per_atom_of_its_element": {"La 5d": 0.62, "La 4f": 0.056, "Cu 3d": 0.071, "Ge 4s": 0.014, "Ge 4p": 0.1}}, "ground_state": {"method": "r²SCAN", "program": "our DFT code", "energy_above_hull_meV_per_atom": 0, "magnetic_order": "none"}, "notes_on_the_results": {"notes": ["Within 1.5 eV of the Fermi level the density of states, per eV and atom and averaged over about 0.1 eV, is highest (0.89) at +1.05 eV. Within 1.5 eV of the Fermi level it is lowest (0.21) at −0.95 eV."]}, "run_times": {"this_property": ["Our DFT code, r²SCAN single point with density of states (12 atoms, 7×7×7 k-mesh, 12×12×12 k-mesh for the density of states): 48 s on 16 vCPUs (AMD EPYC)."]}}